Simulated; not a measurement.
{"material": "amorphous Ge₁₈In₁₆Se₃₇S₂₉", "nominal_atomic_percent": {"Ge": 18.0, "In": 16.0, "S": 29.0, "Se": 37.0}, "how_its_cells_were_made": "A learned potential (a NEP) cooled 6 melts of about 100 atoms (starting temperature 1200 K) at 0.7 K/ps, under 0.3 GPa, and another, PET-MAD, annealed them. VASP, in r²SCAN+rVV10 without spin, then relaxed each glass's atoms and volume at 0 K. The melts were cooled under a load, which was chosen to bring six trial glasses near their measured densities. So fast a quench leaves more disorder than a real glass has, and the composition may really crystallise or unmix.", "cell": "Number 2 of 6. One cell's values scatter about the glass's.", "atoms_in_the_cell": {"Ge": 18, "In": 16, "S": 29, "Se": 37}, "structure": {"method": "A learned potential's quench, last relaxed in r²SCAN+rVV10 by our DFT code.", "cubic_cell_side_angstrom": 14.036, "positions_angstrom": {"Ge": [[13.63, 5.61, 0.69], [5.3, 5.71, 3.5], [8.41, 5.95, 12.05], [4.06, 9.2, 13.59], [12.31, 1.26, 9.31], [13.36, 9.28, 0.83], [8.01, 0.48, 7.0], [2.82, 8.19, 10.47], [10.99, 0.78, 0.2], [6.62, 7.09, 0.65], [13.37, 12.71, 1.85], [4.28, 1.78, 13.38], [13.96, 0.56, 6.17], [8.15, 13.11, 1.45], [9.52, 9.34, 10.12], [5.78, 13.03, 4.43], [4.55, 0.52, 1.96], [6.36, 10.16, 2.14]], "In": [[11.65, 7.71, 3.7], [8.01, 6.42, 5.43], [10.19, 0.51, 4.23], [10.1, 12.3, 9.14], [2.35, 0.62, 10.05], [11.73, 6.27, 11.42], [0.47, 1.04, 13.29], [3.56, 1.47, 6.7], [4.77, 6.94, 8.2], [12.99, 2.69, 2.82], [13.08, 4.36, 8.12], [3.59, 11.19, 8.72], [1.1, 10.94, 12.23], [8.35, 5.39, 8.9], [10.91, 7.67, 7.34], [5.77, 1.33, 10.0]], "S": [[12.57, 12.28, 3.9], [8.63, 7.96, 8.63], [6.39, 5.42, 7.22], [11.94, 12.76, 0.16], [6.68, 5.71, 10.78], [2.4, 2.34, 12.33], [7.13, 11.43, 0.46], [6.72, 0.41, 2.82], [4.29, 13.65, 14.02], [9.86, 4.57, 11.05], [11.12, 2.84, 8.36], [9.41, 12.81, 6.79], [4.29, 2.63, 1.45], [1.25, 2.32, 6.07], [8.0, 1.41, 8.99], [12.94, 13.67, 7.93], [5.89, 13.64, 6.58], [6.04, 2.39, 12.25], [10.68, 1.95, 2.07], [7.61, 8.28, 2.28], [8.12, 5.51, 0.15], [11.42, 5.47, 0.9], [0.63, 13.31, 11.52], [8.35, 11.12, 10.56], [3.57, 10.99, 12.47], [13.15, 9.49, 12.68], [11.43, 9.37, 1.86], [7.35, 4.94, 3.52], [11.36, 10.02, 9.06]], "Se": [[0.41, 12.52, 5.07], [3.6, 4.49, 4.62], [2.59, 7.54, 12.78], [3.54, 13.31, 3.71], [9.95, 5.17, 6.76], [9.57, 8.61, 5.17], [6.75, 10.93, 4.37], [0.53, 7.5, 1.8], [12.77, 6.81, 9.15], [3.28, 10.29, 6.21], [5.09, 2.68, 5.01], [12.26, 2.31, 13.0], [11.08, 13.98, 10.81], [3.59, 7.98, 5.94], [13.97, 5.27, 5.82], [5.58, 7.88, 4.55], [9.85, 8.04, 12.21], [0.89, 4.05, 1.88], [2.59, 6.16, 9.32], [5.0, 9.04, 9.78], [13.32, 7.58, 5.78], [3.83, 2.7, 8.98], [1.36, 9.94, 9.7], [9.68, 12.35, 3.01], [13.93, 5.41, 12.43], [6.28, 8.61, 12.93], [4.59, 6.04, 1.26], [11.15, 5.2, 3.08], [2.31, 13.33, 7.56], [0.2, 2.53, 9.89], [8.43, 2.04, 5.34], [4.59, 13.08, 10.44], [12.2, 1.88, 5.19], [0.92, 11.04, 1.31], [8.72, 0.37, 13.6], [0.68, 0.61, 1.89], [4.05, 9.73, 1.89]]}}, "density": {"method": "The volume that VASP's r²SCAN+rVV10 gave after the learned potential's quench.", "known_error": "It was about 4% under the measured density in 32 chalcogenide glasses and films.", "g_per_cm3": 4.2}, "thermal_conductivity": {"method": "Calculated by the harmonic theory of Allen and Feldman, in r²SCAN+rVV10 without spin, by our plane-wave PAW DFT code. That relaxed the cell's atoms again at its volume, to 0.003 eV/Å, and found its force constants by perturbation theory, at 300 eV and Γ. They were interpolated to 4×4×4 wavevectors, with the long-ranged forces of the Born charges. A mode's diffusivity sums its couplings to the others by the heat flux, and we gave that sum's delta function a Gaussian's standard deviation of 0.49 meV, which is four spacings of the lower half of the modes. The modes have Bose–Einstein statistics, and the structure is frozen at every temperature. Anharmonicity, the long free paths of sound waves, any electrons' heat and a film's interfaces are left out.", "known_error": "It usually reads low, and it failed its check on changes. For about 35 chalcogenide glasses and films at room temperature, it gave a median of about 0.75 of the measured value, and 0.6 to 1.15 for eight in ten. Most bulk selenides read about 0.7, as did Ge₂Sb₂Te₅, the best-measured film, while one laboratory's films and two Te-rich glasses mostly read high. It followed the changes among bulk Ge–Ga–Se glasses, but among like tellurides it did worse than assuming none. Other temperatures are unchecked, and many such glasses soften or crystallise below 600 K.", "at_300_k_w_per_m_k": 0.168, "along_x_y_and_z_at_300_k_w_per_m_k": [0.145, 0.164, 0.196], "by_temperature_w_per_m_k": {"100 K": 0.146, "150 K": 0.158, "200 K": 0.164, "250 K": 0.167, "300 K": 0.168, "400 K": 0.17, "500 K": 0.171, "600 K": 0.171}}, "dielectric_response": {"method": "Perturbation theory in r²SCAN+rVV10 by our DFT code, on one shifted k-point, with the ions' part from the harmonic modes at Γ. One soft mode can dominate that part in a cell.", "known_error": "These weren't checked against measurements, and defect levels in a quenched cell's gap can inflate them. In 99 chalcogenide cells the electronic constant was a median 6% above that of a method in VASP, and the static one 9%. In this cell, the program warned that the k-points may be too few for this response.", "electronic_dielectric_constant": 6.19, "static_dielectric_constant": 11.8, "mean_born_charges_e": {"Ge": 2.58, "In": 2.94, "S": -1.63, "Se": -1.25}}, "run_times": ["r²SCAN+rVV10 relaxation, perturbation theory with a field and Allen–Feldman sums in our DFT code (100 atoms): 860 s on 16 vCPUs (AMD EPYC)."]}